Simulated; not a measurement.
{"formula": "RbCuPaSe3", "space_group": "Cmcm", "property": "Bader charges", "method": {"name": "r²SCAN+rVV10, with Bader's analysis of the density", "program": "our DFT code", "known_error": "In our tests on over 100 crystals, our DFT code's and VASP's mean charges of an element differed by 0.01 e in the median, and by about 0.3 e at most, in perchlorates, where our DFT code's match a calculation with all the electrons."}, "notes": ["A Bader charge is not an oxidation state: in a salt it's usually smaller, and in an alloy it also counts how the atoms share the space.", "Our own script averages the atoms' charges, and gives any maximum of the density on a bond between two like atoms of a non-metal or metalloid to those atoms.", "The values leave out spin–orbit coupling.", "The remaining notes are on the crystal's structure and ground state.", "Few compounds of Pa have been made, so a missing competing phase is likelier than usual.", "A partly filled 5f shell has several states in r²SCAN, and a calculation can end in one that is up to 0.1 eV per atom above the lowest, with another gap and another ranking of the magnetic orders.", "r²SCAN puts the filled 5f levels of protactinium too high and the empty ones too low, so the real gap may be much wider than r²SCAN's.", "With spin–orbit coupling a gap in r²SCAN+rVV10 is usually too narrow, so it needn't be nearer the real one than the gap without.", "r²SCAN+rVV10 can choose the wrong magnetic order, or give one to a crystal that really has none."], "caution": "The crystal's structure or ground state is in some doubt; see the notes after the results.", "structure": {"cell": {"a": 4.157, "b": 14.846, "c": 10.775}, "sites": [["Rb", "4c", 0, 0.2565, 0.25], ["Cu", "4c", 0, 0.5337, 0.25], ["Pa", "4a", 0, 0, 0], ["Se", "4c", 0, 0.9384, 0.25], ["Se", "8f", 0, 0.3745, 0.5625]], "relaxed_in": "r²SCAN+rVV10", "starting_structure": "a calculated one from the Open Quantum Materials Database"}, "values": {"mean_charges_e": {"Rb": 0.81, "Cu": 0.32, "Pa": 2.07, "Se": -1.07}, "mean_basin_volumes_Å3": {"Rb": 27.5, "Cu": 14.8, "Pa": 20.9, "Se": 34.4}}, "ground_state": {"method": "r²SCAN+rVV10", "program": "our DFT code", "energy_above_hull_meV_per_atom": 0, "magnetic_order": "antiferromagnetic"}, "notes_on_the_results": {"notes": ["The remaining notes are on the crystal's structure and ground state.", "The ground state's moments on protactinium are the spins alone, without the orbital moments that spin–orbit coupling brings. The real moments on protactinium, and their order, may be quite different, or they may vanish.", "The ground state's band edges weren't searched for again with spin–orbit coupling, so its gap with that may be too wide."]}, "run_times": {"this_property": ["Our DFT code, r²SCAN+rVV10 single point with Bader charges (24 atoms, 60 k-points, spin-polarised): 8.9 min on 16 vCPUs (Intel Xeon)."]}}